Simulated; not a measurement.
{"formula": "Y2ScB6", "space_group": "Pbam", "property": "electric field gradients and quadrupole couplings", "method": {"name": "r²SCAN", "program": "dft", "known_error": "In our tests on 74 crystals, 83 quadrupole couplings of various elements lay typically 10% from the measured ones, and within 25% four times in five, though small ones can be far off."}, "notes": ["The gradients are for atoms at rest. Vzz is the tensor's principal value of largest size. A coupling is the size of eQVzz/h, for the isotope's tabulated quadrupole moment Q (Stone, IAEA, INDC(NDS)-0833, 2021). A site's number counts its element's sites in the structure's order."], "caution": "Some of these results are doubtful; see the notes after them.", "values": {"sites": {"Y1": {"Vzz_1e21_V_per_m2": -2.77, "asymmetry": 0.7}, "Y2": {"Vzz_1e21_V_per_m2": -3.33, "asymmetry": 0.17}, "Sc": {"Vzz_1e21_V_per_m2": -2.31, "asymmetry": 0.56, "isotope": "45Sc", "quadrupole_coupling_size_MHz": 12.3, "highest_NQR_line_MHz": 2.55}, "B1": {"Vzz_1e21_V_per_m2": -0.49, "asymmetry": 0.0, "Vzz_axis": "towards a neighbouring B", "isotope": "11B", "quadrupole_coupling_size_MHz": 0.476, "highest_NQR_line_MHz": 0.238}, "B2": {"Vzz_1e21_V_per_m2": -1.1, "asymmetry": 0.6, "Vzz_axis": "towards a neighbouring B", "isotope": "11B", "quadrupole_coupling_size_MHz": 1.07, "highest_NQR_line_MHz": 0.569}, "B3": {"Vzz_1e21_V_per_m2": -0.89, "asymmetry": 0.03, "Vzz_axis": "at 22° to its shortest bond (to B)", "isotope": "11B", "quadrupole_coupling_size_MHz": 0.873, "highest_NQR_line_MHz": 0.437}, "B4": {"Vzz_1e21_V_per_m2": -0.64, "asymmetry": 0.64, "Vzz_axis": "at 27° to its shortest bond (to B)", "isotope": "11B", "quadrupole_coupling_size_MHz": 0.632, "highest_NQR_line_MHz": 0.337}, "B5": {"Vzz_1e21_V_per_m2": -0.69, "asymmetry": 0.54, "Vzz_axis": "at 27° to its shortest bond (to B)", "isotope": "11B", "quadrupole_coupling_size_MHz": 0.679, "highest_NQR_line_MHz": 0.356}, "B6": {"Vzz_1e21_V_per_m2": -0.27, "asymmetry": 0.99, "isotope": "11B", "quadrupole_coupling_size_MHz": 0.268, "highest_NQR_line_MHz": 0.154}}}, "structure": {"cell": {"a": 9.4, "b": 11.741, "c": 3.789}, "sites": [["Y", "4g", 0.0583, 0.1261, 0], ["Y", "4g", 0.183, 0.4117, 0], ["Sc", "4g", 0.1368, 0.6773, 0], ["B", "4h", 0.0241, 0.2888, 0.5], ["B", "4h", 0.0492, 0.5632, 0.5], ["B", "4h", 0.1045, 0.9694, 0.5], ["B", "4h", 0.1301, 0.8168, 0.5], ["B", "4h", 0.2066, 0.2377, 0.5], ["B", "4h", 0.2493, 0.0772, 0.5]], "relaxed_in": "r²SCAN", "starting_structure": "a calculated one from the Open Quantum Materials Database"}, "ground_state": {"method": "r²SCAN", "program": "dft", "energy_above_hull_meV_per_atom": 93, "magnetic_order": "none"}, "notes_on_the_results": {"notes": ["By Löwdin's projections, B2's p orbital along the axis of Vzz holds 0.91 electrons, and the two across it 0.84 each on average; B3's p orbital along the axis of Vzz holds 0.88 electrons, and the two across it 0.82 each on average; B5's p orbital along the axis of Vzz holds 0.88 electrons, and the two across it 0.86 each on average. These counts move charge from anions to cations, so they compare only between sites with like neighbours, and to about 0.03 electron. In our tests an imbalance of under 0.2 electron followed the gradient poorly.", "At Y1, Y2 and Sc, a coarser mesh of k-points may change the gradient by up to a quarter, or by 0.04 × 10²¹ V/m² where it is small.", "Where the asymmetry is near 1, Vzz's sign and axis say little."]}, "run_times": {"this_property": ["r²SCAN single point with electric field gradients, 2 runs (36 atoms): 16 s (144 k-points) and 20 s (240 k-points) on 16 vCPUs (Intel Xeon).", "r²SCAN single point (36 atoms, 216 k-points): 34 s on 16 vCPUs (Intel Xeon).", "Together these used 19 vCPU-minutes."]}}